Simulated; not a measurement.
{"material": "amorphous SiO₂/largely crystalline HfO₂ with an oxide layer of 50% Tb and 50% Zr", "family": "dipole layers between amorphous silica and largely crystalline hafnia", "design": {"dopant": "Zr", "codopant": "Tb", "share": 50}, "added_cations_1e14_per_cm2": {"Tb": 3.63, "Zr": 3.63}, "method": "Learned potentials made this structure. NEP89 quenched the two films, and PET-MAD relaxed them, and then, with every mass set to 25 u, melted the middle of the stack at 5000 K, held it at 3200 K for 4.5 ps, cooled it to 1400 K in 9 ps and then to 100 K, and relaxed it. r²SCAN in our DFT code at 500 eV (PAW, Γ point, dipole correction) then relaxed it for up to 12 steps, towards 0.12 eV/Å. Atoms tagged 0 stayed where the potentials put them, and those tagged 2 moved as one body. The undoped stacks' and crystalline oxides' values were calculated beforehand in our DFT code, with the same PAW files. A threshold shift is the vacuum step of a blank, which is the same stack with a layer of HfO₂, less this stack's. The learned potential is poor for open 4f shells, so it melted Y in place of Tb, and only the DFT relaxation tells the two apart. There Tb is trivalent, with its 4f electrons held in the core, so their levels are left out of the gap.", "check_against_measurements": "This method missed its check: for six elements, differences between mean shifts were 0.32 V off, where 0.25 was allowed and predicting no change gives 0.44. That supports a large change's direction, and not its size. The other quantities are unchecked. No measured shift was compared for Tb. No measured shift was compared for Zr.", "limits": "There is no silicon channel, gate metal or fixed charge, and the layer was put at the interface by hand. The potentials have no explicit long-range electrostatics. PET-MAD's energies favour large dipoles more than r²SCAN's do, so it probably exaggerates differences between layers. The slab's free faces can set its gap. The melt's height is fixed by an assumed volume for each oxide, which the added thickness mostly repeats.", "note": "This is one small glass. Its step scatters from glass to glass by 0.6 to 1.2 V, depending on the layer, so only the mean of many is a prediction. A state's shares are as our DFT code divides it among the atoms, and another division would give other shares.", "caution": "Some of these results are doubtful; see the notes after them.", "zero_of_the_shifts": "The blank only adds HfO₂ to HfO₂, which should shift nothing, yet its vacuum step lies 0.26 ± 0.05 V from that of the stack with no layer, for an unknown cause. So the zero of these shifts is unsure by about that much, and those from the blank were mostly more negative than the measured ones.", "threshold_shift_of_all_cells_V": {"mean": -0.348, "standard_error": 0.06, "cells": 125, "mean_from_the_stack_with_no_layer": -0.085}, "r2SCAN": {"vacuum_step_hafnia_less_silica_eV": -1.459, "slab_gap_eV": 4.413, "highest_filled_state_shares": {"Si": 0.0, "O": 0.95, "Hf": 0.04, "Tb": 0.01, "Zr": 0.0}, "lowest_empty_state_shares": {"Si": 0.0, "O": 0.39, "Hf": 0.61, "Tb": 0.0, "Zr": 0.0}, "threshold_shift_V": -0.458, "largest_force_left_eV_per_angstrom": 0.091, "dopants": {"Tb": {"effective_coordination_number": 5.4, "oxygen_bond_angstrom": 2.286, "share_of_its_oxygens_on_Si": 0.3, "share_of_its_oxygens_on_Hf": 0.74}, "Zr": {"effective_coordination_number": 5.02, "oxygen_bond_angstrom": 2.065, "share_of_its_oxygens_on_Si": 0.62, "share_of_its_oxygens_on_Hf": 0.38}}, "Si_O_Si_bridges": 39, "oxygens_on_one_Si": 18, "O_O_bonds": 0}, "structure_from_the_learned_potentials": {"cell_angstrom": [10.5, 10.5, 29.0], "elements": "Si Si O O Si O Si O O O O O Si O O O Si O O O O Si O O Si O O O O O Si O O O O O O Si O O Si O O O Si O O O O O O Si O Si O O O Si O Si Si O Si Si Si Si Si O Si O Si O O O O Hf O Hf O O Hf O O Hf Hf Hf O Hf Hf O Hf O O O O O O O O Hf Hf O O O Hf Hf O Hf O O O O O Hf O O Hf Hf O O O Hf O O O O O Hf O O O Hf Hf O O O O Hf Hf Hf O O O O Tb Tb Tb O Zr O O O Zr O Zr O Zr O O O O Tb O O O O", "tags": "1110110010101001010011110011100110001110111001110010000001111010000001102221222211111211211112222121222122122211211222111121112111222122112121211111111111111111111111", "positions_angstrom": [[9.816, 8.232, 11.409], [9.713, 4.108, 11.505], [9.401, 7.721, 9.947], [8.092, 8.083, 7.71], [0.165, 2.703, 9.038], [8.72, 7.806, 12.502], [3.524, 4.917, 7.735], [3.116, 3.634, 6.791], [2.948, 8.252, 10.082], [4.098, 6.416, 5.244], [1.694, 10.415, 10.235], [0.769, 2.7, 5.814], [2.404, 7.487, 11.433], [2.774, 8.664, 6.214], [2.64, 6.227, 7.376], [7.784, 1.56, 9.55], [5.498, 5.743, 5.876], [0.104, 3.921, 10.145], [1.29, 6.825, 5.288], [4.812, 10.078, 5.808], [4.109, 0.131, 10.86], [4.853, 1.588, 10.816], [3.105, 8.211, 12.679], [9.938, 9.838, 11.45], [6.309, 0.128, 6.002], [5.06, 5.32, 7.382], [8.97, 7.181, 14.952], [6.768, 2.171, 14.106], [3.569, 4.565, 9.289], [6.863, 2.955, 7.445], [2.055, 2.389, 6.771], [5.179, 1.884, 9.252], [4.605, 5.212, 13.307], [10.346, 6.828, 7.629], [1.585, 2.335, 8.329], [8.13, 5.674, 8.723], [1.531, 1.238, 15.13], [7.493, 2.327, 10.947], [4.922, 9.534, 13.742], [6.619, 6.899, 5.82], [0.467, 0.536, 11.079], [10.269, 1.446, 9.954], [8.649, 5.306, 11.249], [3.594, 10.123, 8.243], [2.75, 7.057, 5.983], [8.803, 2.735, 11.805], [6.825, 3.737, 10.403], [6.022, 6.028, 10.565], [6.418, 1.572, 5.243], [9.166, 7.465, 5.388], [0.943, 1.222, 12.483], [3.431, 10.082, 6.636], [10.021, 4.987, 5.877], [7.791, 7.989, 6.102], [2.642, 0.963, 6.273], [6.151, 4.342, 5.268], [6.517, 0.387, 7.587], [3.634, 4.653, 14.473], [0.768, 7.56, 11.785], [3.122, 9.843, 9.782], [7.578, 2.441, 15.501], [9.66, 3.036, 7.798], [7.39, 5.284, 10.178], [9.029, 7.041, 8.549], [10.364, 6.546, 6.018], [6.956, 3.012, 5.812], [6.589, 1.735, 8.472], [8.534, 3.008, 5.416], [9.867, 3.431, 6.223], [0.056, 4.331, 12.873], [7.898, 7.941, 13.909], [7.341, 9.453, 5.549], [5.982, 7.449, 23.751], [8.375, 9.198, 21.744], [3.175, 0.448, 23.699], [5.627, 4.046, 17.638], [5.653, 2.198, 21.94], [9.792, 0.444, 22.229], [5.982, 0.449, 23.752], [3.125, 9.199, 21.742], [2.613, 7.962, 16.794], [1.707, 2.082, 17.737], [1.792, 0.533, 19.893], [2.961, 2.332, 19.57], [0.488, 0.436, 18.4], [7.126, 9.198, 23.329], [4.358, 7.437, 20.134], [8.289, 2.024, 19.628], [4.54, 7.448, 22.225], [7.743, 9.5, 14.339], [3.101, 9.301, 19.582], [7.202, 0.22, 19.464], [6.63, 2.692, 18.794], [5.653, 5.698, 21.939], [3.124, 2.199, 21.742], [0.733, 0.445, 23.755], [3.124, 5.701, 21.742], [0.792, 7.17, 16.34], [8.423, 3.949, 23.703], [8.326, 5.874, 19.67], [1.878, 5.695, 23.33], [5.982, 3.949, 23.753], [0.403, 9.197, 21.942], [7.486, 8.172, 17.66], [7.127, 5.697, 23.33], [1.878, 2.196, 23.329], [9.792, 9.297, 17.978], [7.127, 2.197, 23.33], [0.732, 3.946, 23.757], [3.173, 3.948, 23.698], [9.575, 7.436, 20.113], [6.994, 7.545, 19.983], [8.374, 2.199, 21.745], [5.661, 7.339, 18.402], [1.763, 4.172, 19.294], [3.174, 7.448, 23.701], [9.79, 7.446, 22.23], [4.541, 3.949, 22.225], [6.998, 1.072, 16.333], [9.204, 3.965, 19.962], [6.74, 5.497, 18.479], [3.058, 5.704, 19.637], [0.402, 5.696, 21.943], [9.587, 1.979, 18.093], [4.302, 5.696, 18.079], [4.614, 9.14, 18.223], [0.402, 2.196, 21.944], [4.484, 7.551, 14.196], [4.229, 3.918, 20.12], [4.284, 0.587, 20.001], [0.734, 7.446, 23.754], [1.879, 9.195, 23.328], [9.79, 3.946, 22.23], [9.642, 0.358, 20.099], [8.423, 7.448, 23.704], [8.424, 0.447, 23.702], [9.153, 2.319, 15.094], [8.349, 9.075, 19.578], [4.542, 0.45, 22.226], [3.044, 2.288, 16.069], [5.653, 9.199, 21.939], [7.116, 3.752, 16.302], [8.374, 5.7, 21.744], [4.615, 7.51, 16.207], [0.094, 3.91, 17.838], [5.621, 0.653, 18.12], [0.6, 6.007, 14.457], [4.273, 0.923, 15.399], [0.403, 2.604, 14.201], [2.214, 7.406, 18.865], [9.408, 5.84, 17.901], [6.451, 7.255, 13.891], [6.226, 0.309, 14.518], [2.065, 9.693, 17.748], [9.35, 7.582, 16.927], [4.207, 2.404, 17.863], [4.389, 4.832, 11.082], [0.545, 4.169, 15.636], [2.598, 8.838, 15.059], [6.307, 1.426, 11.622], [4.104, 2.83, 11.483], [2.835, 10.388, 13.723], [2.772, 5.939, 11.418], [2.792, 6.047, 14.776], [4.304, 4.032, 15.863], [2.632, 3.372, 14.213]]}, "structure_after_r2SCAN": {"cell_angstrom": [10.5, 10.5, 29.0], "elements": "Si Si O O Si O Si O O O O O Si O O O Si O O O O Si O O Si O O O O O Si O O O O O O Si O O Si O O O Si O O O O O O Si O Si O O O Si O Si Si O Si Si Si Si Si O Si O Si O O O O Hf O Hf O O Hf O O Hf Hf Hf O Hf Hf O Hf O O O O O O O O Hf Hf O O O Hf Hf O Hf O O O O O Hf O O Hf Hf O O O Hf O O O O O Hf O O O Hf Hf O O O O Hf Hf Hf O O O O Tb Tb Tb O Zr O O O Zr O Zr O Zr O O O O Tb O O O O", "tags": "1110110010101001010011110011100110001110111001110010000001111010000001102221222211111211211112222121222122122211211222111121112111222122112121211111111111111111111111", "positions_angstrom": [[9.904, 8.289, 11.336], [9.742, 4.173, 11.433], [9.523, 7.772, 9.876], [8.092, 8.083, 7.71], [0.173, 2.722, 9.02], [8.735, 7.84, 12.314], [3.524, 4.917, 7.735], [3.116, 3.634, 6.791], [2.962, 8.223, 10.0], [4.098, 6.416, 5.244], [1.699, 10.399, 10.174], [0.769, 2.7, 5.814], [2.471, 7.505, 11.392], [2.774, 8.664, 6.214], [2.64, 6.227, 7.376], [7.763, 1.61, 9.572], [5.498, 5.743, 5.876], [0.126, 3.969, 10.078], [1.29, 6.825, 5.288], [4.812, 10.078, 5.808], [4.09, 0.127, 10.858], [4.855, 1.572, 10.805], [3.208, 8.319, 12.551], [10.024, 9.888, 11.458], [6.309, 0.128, 6.002], [5.06, 5.32, 7.382], [9.236, 7.471, 14.747], [7.04, 2.522, 13.782], [3.557, 4.564, 9.288], [6.863, 2.955, 7.445], [2.055, 2.389, 6.771], [5.183, 1.881, 9.255], [4.832, 5.335, 13.133], [10.346, 6.828, 7.629], [1.585, 2.335, 8.329], [8.13, 5.674, 8.723], [1.805, 1.441, 14.963], [7.499, 2.375, 10.976], [5.152, 9.709, 13.424], [6.619, 6.899, 5.82], [0.523, 0.59, 11.035], [10.272, 1.459, 9.92], [8.644, 5.343, 11.212], [3.594, 10.123, 8.243], [2.75, 7.057, 5.983], [8.863, 2.787, 11.726], [6.775, 3.771, 10.471], [6.003, 6.073, 10.49], [6.418, 1.572, 5.243], [9.166, 7.465, 5.388], [1.076, 1.338, 12.362], [3.431, 10.082, 6.636], [10.021, 4.987, 5.877], [7.791, 7.989, 6.102], [2.642, 0.963, 6.273], [6.151, 4.342, 5.268], [6.517, 0.387, 7.587], [3.864, 4.88, 14.333], [0.835, 7.597, 11.794], [3.126, 9.821, 9.757], [7.803, 2.688, 15.209], [9.66, 3.036, 7.798], [7.373, 5.311, 10.169], [9.029, 7.041, 8.549], [10.364, 6.546, 6.018], [6.956, 3.012, 5.812], [6.589, 1.735, 8.472], [8.534, 3.008, 5.416], [9.867, 3.431, 6.223], [0.158, 4.452, 12.728], [8.061, 8.132, 13.761], [7.341, 9.453, 5.549], [6.362, 7.715, 23.482], [8.754, 9.464, 21.474], [3.554, 0.714, 23.429], [5.925, 4.277, 17.44], [6.032, 2.465, 21.671], [10.171, 0.711, 21.96], [6.361, 0.716, 23.482], [3.504, 9.466, 21.472], [2.9, 8.172, 16.584], [2.055, 2.35, 17.512], [2.154, 0.801, 19.65], [3.337, 2.574, 19.308], [0.839, 0.702, 18.151], [7.505, 9.464, 23.059], [4.719, 7.684, 19.869], [8.65, 2.289, 19.37], [4.92, 7.715, 21.955], [7.915, 9.727, 14.033], [3.456, 9.583, 19.328], [7.576, 0.49, 19.235], [6.989, 2.924, 18.535], [6.032, 5.964, 21.67], [3.504, 2.466, 21.473], [1.112, 0.712, 23.485], [3.504, 5.968, 21.473], [1.081, 7.429, 16.072], [8.802, 4.216, 23.434], [8.657, 6.142, 19.409], [2.257, 5.962, 23.06], [6.361, 4.216, 23.484], [0.782, 9.464, 21.672], [7.813, 8.459, 17.42], [7.506, 5.964, 23.06], [2.257, 2.463, 23.06], [10.124, 9.587, 17.714], [7.506, 2.464, 23.06], [1.112, 4.213, 23.488], [3.552, 4.215, 23.428], [9.93, 7.704, 19.841], [7.35, 7.81, 19.728], [8.753, 2.466, 21.476], [5.994, 7.591, 18.144], [2.137, 4.417, 19.074], [3.553, 7.715, 23.431], [10.169, 7.712, 21.96], [4.92, 4.216, 21.956], [7.204, 1.289, 15.932], [9.564, 4.23, 19.697], [7.061, 5.745, 18.238], [3.41, 5.961, 19.387], [0.781, 5.963, 21.673], [9.928, 2.236, 17.83], [4.62, 5.951, 17.816], [4.959, 9.396, 17.987], [0.781, 2.463, 21.675], [4.703, 7.808, 14.03], [4.632, 4.17, 19.819], [4.655, 0.838, 19.75], [1.113, 7.713, 23.485], [2.258, 9.462, 23.059], [10.169, 4.212, 21.961], [10.018, 0.628, 19.838], [8.802, 7.715, 23.435], [8.803, 0.713, 23.433], [9.391, 2.506, 14.892], [8.705, 9.339, 19.325], [4.921, 0.716, 21.957], [3.359, 2.475, 15.824], [6.032, 9.466, 21.669], [7.349, 3.976, 16.052], [8.753, 5.967, 21.475], [4.893, 7.762, 16.027], [0.437, 4.183, 17.63], [6.024, 0.852, 17.835], [0.842, 6.236, 14.183], [4.544, 1.188, 14.948], [0.642, 2.812, 14.069], [2.54, 7.652, 18.642], [9.726, 6.116, 17.66], [6.648, 7.4, 13.858], [6.446, 0.603, 14.052], [2.402, 9.941, 17.524], [9.678, 7.863, 16.694], [4.563, 2.561, 17.59], [4.434, 4.835, 11.059], [0.747, 4.43, 15.417], [2.938, 9.094, 14.883], [6.324, 1.387, 11.634], [4.131, 2.804, 11.502], [3.042, 10.605, 13.458], [2.794, 5.948, 11.455], [3.055, 6.279, 14.638], [4.546, 4.252, 15.693], [2.834, 3.627, 14.062]]}, "notes_on_the_results": {"known_limit": "Where our DFT code holds a lanthanide's 4f shell in the core, it uses pslibrary's PAW files with an added f projector. That projector was set by agreement with VASP, so a repeat in VASP isn't wholly independent. "}, "run_times": ["melt and quench of 2 cells with the learned potential PET-MAD, 64 runs (166 atoms): 2,493 to 5,575 s each on 4 vCPUs (AMD EPYC, Intel Xeon).", "r²SCAN relaxation in our DFT code, 127 runs (166 atoms): 112 to 939 s each on 16 vCPUs (AMD EPYC, Intel Xeon).", "HSE06 single point in our DFT code, 4 runs (166 atoms): 434 to 899 s each on 16 vCPUs (AMD EPYC, Intel Xeon)."]}